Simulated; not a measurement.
{"pair": "Tc–Ru", "atomic_numbers": [43, 44], "series": ["Short-range repulsion between Tc and another atom", "Short-range repulsion between Ru and another atom"], "about": "The energy of two neutral atoms as they're pushed together, over that of the separate atoms in the same method. It sets how an ion scatters and slows in plasma etching, sputtering and implantation. Each value is that of the lowest electronic state found with the nuclei at rest. A real collision can be too fast to stay in that state, and can eject electrons, and in a solid the neighbours change the last few eV.", "method": "All-electron calculations in PySCF, spin-unrestricted, with scalar relativity (spin-free X2C), Gaussian nuclei, density fitting and no spin–orbit coupling. The basis is Dyall's uncontracted all-electron triple-zeta one, to which we added even-tempered diffuse functions, and d and f functions in its gaps. It has no counterpoise correction. Of the functionals, r²SCAN is the main one, and only ωB97M-V has a term for dispersion.", "search": "At each distance r²SCAN searched the spins and the numbers of filled σ, π, δ and φ orbitals, in the like double-zeta basis, with real orbitals and the symmetry C2v. It moved one electron at a time, tried the neighbouring distances' configurations and orbitals, and tried opposite spins on the two atoms. The other methods ranked up to twelve of its configurations within 2 eV of its lowest, in that basis. Its own lowest few and each of theirs were then run in the triple-zeta basis, where each method gives its lowest. They all start from r²SCAN's orbitals, so they can miss a state that it puts higher or lacks, as where Hartree–Fock would part the two spins further, or slide into another of the same symmetry. No solution's stability was tested, so one may be a saddle point, and too high. For each free atom, up to eight within 2 eV were run in every method. A d-block atom was also run from every high-spin filling of its s and d orbitals, and of their hybrids. Under about 100 eV, Hartree–Fock then made a like search of its own for the pair, and gives the lower of its two results. MP2 and CCSD(T) weren't run on that search's states. Since r²SCAN doesn't keep Tc's d⁵s², every method, with MP2 and CCSD(T), was also run under about 15 eV from the free atoms' Hartree–Fock orbitals, with Tc in that state and any spins opposed, and gives its lowest result.", "correlated_methods": "CCSD(T) is unrestricted MP2 in the triple-zeta basis, plus the difference between CCSD(T) and MP2 in the double-zeta one, without its highest empty orbitals. For the pair it's the lowest over the configurations that are lowest in r²SCAN, ωB97M-V or MP2. A run with an amplitude over 0.6 has broken down, and isn't counted, for the pair or for an atom. CCSD(T) also needs the same Hartree–Fock determinant in both bases. So under 100 eV it isn't given where a jump in the difference between their MP2 correlation energies suggests otherwise, as at about 0.2% of points. MP2 and CCSD(T) correlate the outer 31 of the 87 electrons, and are given only at distances where a gap still lies between those and the rest. In MP2 tests of four heavy pairs that freeze shallow shells, that raised the repulsion by up to 4% at 20 to 110 eV, and by up to 16% at a few eV.", "formulas": "ZBL, Kr–C and Molière aren't calculations of this pair. They're the general screened Coulomb formulas that simulators of sputtering and implantation use, with the last two on Firsov's screening length, as in SDTrimSP's manual (Mutzke et al., report IPP 2019-02).", "numerical_checks": "A sample of 89 pairs was searched again, about twice as widely. Atoms with open d shells are the hardest to search, and there is one such atom in 39 of those pairs, and two in 14. Of the sample's 1845 distances, the second search was over 0.05 eV lower at 5 (at worst by 0.08 eV, for Mg–La at 2.2 Å, or 4% of its energy of 2.11 eV), and the first at 4 (at worst by 0.12 eV, for Br–Zr at 2 Å, or 7.1% of its energy of -1.67 eV). At 24 test geometries of 12 pairs, a much finer grid, exact integrals on the same density, and dropping fewer nearly dependent functions each moved r²SCAN's repulsion by at most 0.004 eV, and at most 0.7%.", "lab_check": "This sort of pair hasn't been checked against measurements, which we have only for pairs of noble gases. Pairs of noble gases missed our check against 26 curves of 14 pairs, which were fitted to the scattering of fast beams between 1954 and 1974, and mostly come from one review (Leonas, Sov. Phys. Usp. 15, 266 (1973)). At the middles of those curves, from 0.4 to 78 eV, r²SCAN's closest approach is off by a mean 5.4% (the mark was 5%, the signed mean is +3.7% and the worst 13%), CCSD(T)'s by 5.4% and the ZBL formula's by 9.7%. In its changes between pairs, of a mean 0.61 Å, r²SCAN is off by 21% (the mark was a third), with the right sign in 219 of the 222 over 0.1 Å.", "doubts": ["Some of these results are doubtful; see the notes after them."], "free_atoms_in_r²SCAN": {"Tc": {"spin": 5, "highest_filled_level_eV": -3.62}, "Ru": {"spin": 4, "highest_filled_level_eV": -4.29}}, "energies_eV": [{"distance_Å": 0.3, "r²SCAN": 11127.0, "LDA": 11098.9, "PBE0": 11120.1, "ωB97M-V": 11126.1, "Hartree–Fock": 11142.1, "ZBL": 11446.3, "Kr–C": 10868.0, "Molière": 11560.5}, {"distance_Å": 0.35, "r²SCAN": 7631.5, "LDA": 7608.0, "PBE0": 7626.5, "ωB97M-V": 7631.4, "Hartree–Fock": 7647.8, "ZBL": 7659.8, "Kr–C": 7261.5, "Molière": 8083.4}, {"distance_Å": 0.4, "r²SCAN": 5314.3, "LDA": 5294.5, "PBE0": 5310.0, "ωB97M-V": 5313.3, "Hartree–Fock": 5327.5, "ZBL": 5305.8, "Kr–C": 5010.2, "Molière": 5828.1}, {"distance_Å": 0.45, "r²SCAN": 3741.9, "LDA": 3726.2, "PBE0": 3738.8, "ωB97M-V": 3741.1, "Hartree–Fock": 3752.4, "MP2": 3745.5, "CCSD(T)": 3746.8, "ZBL": 3778.1, "Kr–C": 3547.7, "Molière": 4294.7}, {"distance_Å": 0.5, "r²SCAN": 2722.9, "LDA": 2710.2, "PBE0": 2720.5, "ωB97M-V": 2722.3, "Hartree–Fock": 2731.2, "MP2": 2725.3, "CCSD(T)": 2726.4, "ZBL": 2751.3, "Kr–C": 2566.8, "Molière": 3215.9}, {"distance_Å": 0.6, "r²SCAN": 1547.8, "LDA": 1538.5, "PBE0": 1546.3, "ωB97M-V": 1547.8, "Hartree–Fock": 1554.8, "MP2": 1549.6, "CCSD(T)": 1551.0, "ZBL": 1537.4, "Kr–C": 1414.8, "Molière": 1865.4}, {"distance_Å": 0.7, "r²SCAN": 913.3, "LDA": 905.6, "PBE0": 912.1, "ωB97M-V": 913.3, "Hartree–Fock": 919.6, "MP2": 914.7, "CCSD(T)": 916.0, "ZBL": 905.5, "Kr–C": 822.2, "Molière": 1116.5}, {"distance_Å": 0.8, "r²SCAN": 531.3, "LDA": 525.1, "PBE0": 530.2, "ωB97M-V": 531.1, "Hartree–Fock": 537.1, "MP2": 531.5, "CCSD(T)": 533.0, "ZBL": 554.5, "Kr–C": 496.7, "Molière": 682.9}, {"distance_Å": 0.9, "r²SCAN": 308.2, "LDA": 303.4, "PBE0": 307.4, "ωB97M-V": 308.1, "Hartree–Fock": 313.2, "MP2": 307.8, "CCSD(T)": 309.3, "ZBL": 350.2, "Kr–C": 308.7, "Molière": 424.5}, {"distance_Å": 1.0, "r²SCAN": 181.2, "LDA": 177.1, "PBE0": 180.7, "ωB97M-V": 181.2, "Hartree–Fock": 186.4, "MP2": 180.2, "CCSD(T)": 182.0, "ZBL": 226.8, "Kr–C": 196.0, "Molière": 267.2}, {"distance_Å": 1.1, "r²SCAN": 106.8, "LDA": 103.2, "PBE0": 106.4, "ωB97M-V": 106.8, "Hartree–Fock": 112.2, "MP2": 105.5, "CCSD(T)": 107.5, "ZBL": 150.2, "Kr–C": 126.5, "Molière": 169.9}, {"distance_Å": 1.2, "r²SCAN": 62.19, "LDA": 58.66, "PBE0": 61.94, "ωB97M-V": 62.23, "Hartree–Fock": 68.13, "MP2": 60.36, "CCSD(T)": 62.63, "ZBL": 101.4, "Kr–C": 82.61, "Molière": 108.9}, {"distance_Å": 1.3, "r²SCAN": 35.07, "LDA": 31.55, "PBE0": 34.95, "ωB97M-V": 35.19, "Hartree–Fock": 41.67, "MP2": 32.59, "CCSD(T)": 35.33, "ZBL": 69.74, "Kr–C": 54.48, "Molière": 70.33}, {"distance_Å": 1.4, "r²SCAN": 18.57, "LDA": 14.98, "PBE0": 18.53, "ωB97M-V": 18.79, "Hartree–Fock": 25.47, "MP2": 15.52, "CCSD(T)": 18.75, "ZBL": 48.74, "Kr–C": 36.2, "Molière": 45.67}, {"distance_Å": 1.5, "r²SCAN": 8.619, "LDA": 5.033, "PBE0": 8.654, "ωB97M-V": 8.891, "Hartree–Fock": 15.99, "MP2": 5.273, "CCSD(T)": 8.634, "ZBL": 34.57, "Kr–C": 24.21, "Molière": 29.82}, {"distance_Å": 1.6, "r²SCAN": 2.854, "LDA": -0.718, "PBE0": 2.994, "ωB97M-V": 3.234, "Hartree–Fock": 10.69, "MP2": -0.834, "CCSD(T)": 2.79, "ZBL": 24.86, "Kr–C": 16.27, "Molière": 19.55}, {"distance_Å": 1.8, "r²SCAN": -1.866, "LDA": -5.372, "PBE0": -1.509, "ωB97M-V": -1.227, "Hartree–Fock": 6.326, "MP2": -2.441, "CCSD(T)": -1.774, "ZBL": 13.32, "Kr–C": 7.446, "Molière": 8.502}, {"distance_Å": 2.0, "r²SCAN": -2.655, "LDA": -5.836, "PBE0": -1.982, "ωB97M-V": -1.587, "Hartree–Fock": 3.32, "MP2": -3.752, "CCSD(T)": -2.542, "ZBL": 7.42, "Kr–C": 3.453, "Molière": 3.743}], "closest_approach": {"about": "The turning point of a head-on collision with that energy in the centre-of-mass frame, by interpolating each method's energies.", "values": [{"energy_eV": 1, "distance_Å": {"r²SCAN": 1.65, "LDA": 1.562, "PBE0": 1.655, "ωB97M-V": 1.661, "MP2": 1.555, "CCSD(T)": 1.65, "ZBL": 2.762, "Kr–C": 2.328, "Molière": 2.327}, "formulas'_errors_in_%_of_r²SCAN's_distance": {"ZBL": 67.4, "Kr–C": 41.1, "Molière": 41.0}, "of_the_methods_but_Hartree–Fock": {"spread_in_%_of_r²SCAN's_distance": 6.4, "against_ZBL": "all stop the atoms closer together"}}, {"energy_eV": 3, "distance_Å": {"r²SCAN": 1.596, "LDA": 1.529, "PBE0": 1.6, "ωB97M-V": 1.606, "MP2": 1.527, "CCSD(T)": 1.595, "ZBL": 2.331, "Kr–C": 2.037, "Molière": 2.054}, "formulas'_errors_in_%_of_r²SCAN's_distance": {"ZBL": 46.0, "Kr–C": 27.6, "Molière": 28.7}, "of_the_methods_but_Hartree–Fock": {"spread_in_%_of_r²SCAN's_distance": 4.9, "against_ZBL": "all stop the atoms closer together"}}, {"energy_eV": 10, "distance_Å": {"r²SCAN": 1.482, "LDA": 1.443, "PBE0": 1.483, "ωB97M-V": 1.486, "Hartree–Fock": 1.621, "MP2": 1.448, "CCSD(T)": 1.483, "ZBL": 1.896, "Kr–C": 1.724, "Molière": 1.761}, "formulas'_errors_in_%_of_r²SCAN's_distance": {"ZBL": 27.9, "Kr–C": 16.3, "Molière": 18.8}, "of_the_methods_but_Hartree–Fock": {"spread_in_%_of_r²SCAN's_distance": 2.8, "against_ZBL": "all stop the atoms closer together"}}, {"energy_eV": 30, "distance_Å": {"r²SCAN": 1.326, "LDA": 1.308, "PBE0": 1.325, "ωB97M-V": 1.327, "Hartree–Fock": 1.366, "MP2": 1.312, "CCSD(T)": 1.327, "ZBL": 1.543, "Kr–C": 1.447, "Molière": 1.499}, "formulas'_errors_in_%_of_r²SCAN's_distance": {"ZBL": 16.3, "Kr–C": 9.1, "Molière": 13.0}, "of_the_methods_but_Hartree–Fock": {"spread_in_%_of_r²SCAN's_distance": 1.5, "against_ZBL": "all stop the atoms closer together"}}, {"energy_eV": 100, "distance_Å": {"r²SCAN": 1.112, "LDA": 1.106, "PBE0": 1.112, "ωB97M-V": 1.112, "Hartree–Fock": 1.123, "MP2": 1.11, "CCSD(T)": 1.114, "ZBL": 1.204, "Kr–C": 1.155, "Molière": 1.219}, "formulas'_errors_in_%_of_r²SCAN's_distance": {"ZBL": 8.2, "Kr–C": 3.8, "Molière": 9.6}, "of_the_methods_but_Hartree–Fock": {"spread_in_%_of_r²SCAN's_distance": 0.7, "against_ZBL": "all stop the atoms closer together"}}, {"energy_eV": 300, "distance_Å": {"r²SCAN": 0.905, "LDA": 0.902, "PBE0": 0.905, "ωB97M-V": 0.905, "Hartree–Fock": 0.908, "MP2": 0.905, "CCSD(T)": 0.906, "ZBL": 0.935, "Kr–C": 0.906, "Molière": 0.975}, "formulas'_errors_in_%_of_r²SCAN's_distance": {"ZBL": 3.3, "Kr–C": 0.1, "Molière": 7.7}, "of_the_methods_but_Hartree–Fock": {"spread_in_%_of_r²SCAN's_distance": 0.4, "against_ZBL": "all stop the atoms closer together"}}, {"energy_eV": 1000, "distance_Å": {"r²SCAN": 0.683, "LDA": 0.681, "PBE0": 0.683, "ωB97M-V": 0.683, "Hartree–Fock": 0.684, "MP2": 0.683, "CCSD(T)": 0.683, "ZBL": 0.681, "Kr–C": 0.663, "Molière": 0.722}, "formulas'_errors_in_%_of_r²SCAN's_distance": {"ZBL": -0.3, "Kr–C": -2.9, "Molière": 5.7}, "of_the_methods_but_Hartree–Fock": {"spread_in_%_of_r²SCAN's_distance": 0.3, "against_ZBL": "all stop the atoms farther apart"}}, {"energy_eV": 3000, "distance_Å": {"r²SCAN": 0.4843, "LDA": 0.4836, "PBE0": 0.4842, "ωB97M-V": 0.4843, "Hartree–Fock": 0.4848, "MP2": 0.4845, "CCSD(T)": 0.4845, "ZBL": 0.486, "Kr–C": 0.4755, "Molière": 0.512}, "formulas'_errors_in_%_of_r²SCAN's_distance": {"ZBL": 0.4, "Kr–C": -1.8, "Molière": 5.8}, "of_the_methods_but_Hartree–Fock": {"spread_in_%_of_r²SCAN's_distance": 0.2, "against_ZBL": "all stop the atoms closer together"}}]}, "momentum_transfer_cross_section": {"about": "The classical scattering integral of 1 − cos θ over the impact area, at that energy in the centre-of-mass frame, by our own quadrature. A calculated curve counts only where it's positive, so the pair's attraction is left out. The nuclear stopping is the energy that the moving atom loses to one at rest, integrated over the impact area, and so is that area times half its loss in a head-on collision. It's for the elements' mean masses, and leaves out electronic stopping.", "values": [{"energy_eV": 100, "area_Å²": {"r²SCAN": 4.38, "LDA": 4.33, "PBE0": 4.37, "ωB97M-V": 4.38, "MP2": 4.36, "CCSD(T)": 4.39, "ZBL": 5.28, "Kr–C": 4.81, "Molière": 5.29}, "formulas'_errors_in_%_of_r²SCAN's_area": {"ZBL": 20.4, "Kr–C": 9.7, "Molière": 20.7}, "nuclear_stopping": {"Tc on Ru": {"energy_in_the_laboratory_eV": 197, "eV_Å²": {"r²SCAN": 431.0, "ZBL": 519.0}}, "Ru on Tc": {"energy_in_the_laboratory_eV": 203, "eV_Å²": {"r²SCAN": 445.0, "ZBL": 536.0}}}}, {"energy_eV": 300, "area_Å²": {"r²SCAN": 2.98, "LDA": 2.96, "PBE0": 2.98, "ωB97M-V": 2.98, "MP2": 2.98, "CCSD(T)": 2.99, "ZBL": 3.25, "Kr–C": 3.05, "Molière": 3.48}, "formulas'_errors_in_%_of_r²SCAN's_area": {"ZBL": 9.2, "Kr–C": 2.2, "Molière": 16.6}, "nuclear_stopping": {"Tc on Ru": {"energy_in_the_laboratory_eV": 591, "eV_Å²": {"r²SCAN": 880.0, "ZBL": 961.0}}, "Ru on Tc": {"energy_in_the_laboratory_eV": 610, "eV_Å²": {"r²SCAN": 908.0, "ZBL": 992.0}}}}, {"energy_eV": 1000, "area_Å²": {"r²SCAN": 1.77, "LDA": 1.77, "PBE0": 1.77, "ωB97M-V": 1.77, "MP2": 1.78, "CCSD(T)": 1.78, "ZBL": 1.79, "Kr–C": 1.69, "Molière": 2.0}, "formulas'_errors_in_%_of_r²SCAN's_area": {"ZBL": 0.7, "Kr–C": -4.6, "Molière": 12.6}, "nuclear_stopping": {"Tc on Ru": {"energy_in_the_laboratory_eV": 1969, "eV_Å²": {"r²SCAN": 1750.0, "ZBL": 1760.0}}, "Ru on Tc": {"energy_in_the_laboratory_eV": 2032, "eV_Å²": {"r²SCAN": 1800.0, "ZBL": 1810.0}}}}, {"energy_eV": 3000, "area_Å²": {"r²SCAN": 0.955, "LDA": 0.952, "PBE0": 0.955, "ωB97M-V": 0.955, "MP2": 0.957, "CCSD(T)": 0.956, "ZBL": 0.949, "Kr–C": 0.906, "Molière": 1.07}, "formulas'_errors_in_%_of_r²SCAN's_area": {"ZBL": -0.7, "Kr–C": -5.2, "Molière": 11.9}, "nuclear_stopping": {"Tc on Ru": {"energy_in_the_laboratory_eV": 5906, "eV_Å²": {"r²SCAN": 2820.0, "ZBL": 2800.0}}, "Ru on Tc": {"energy_in_the_laboratory_eV": 6097, "eV_Å²": {"r²SCAN": 2910.0, "ZBL": 2890.0}}}}]}, "electronic_states": {"about": "In r²SCAN. The screening is the energy as a share of the bare nuclei's repulsion. The spin is the excess of electrons with one spin over those with the other, or 2S. Where S² is well over S(S + 1), the determinant mixes several spin states, and its spin needn't be the true ground state's. Other methods' spins are given where their lowest configuration's differs. A dipole is positive if the second atom's end is. The next configuration's energy is over the lowest's, and is given only where one that was run lies within 1 eV. It has to differ in its numbers of σ, π, δ or φ electrons, or of doubly filled orbitals.", "values": [{"distance_Å": 0.3, "screening": 0.123, "electrons": "32 σ, 39 π, 12 δ, 4 φ", "spin": 1, "S²": 0.76, "highest_filled_level_eV": -4.28, "dipole_D": 0.2, "starts_tried": 11}, {"distance_Å": 0.35, "screening": 0.098, "electrons": "33 σ, 38 π, 12 δ, 4 φ", "spin": 3, "S²": 3.76, "highest_filled_level_eV": -3.59, "dipole_D": -3.4, "next_configuration_eV": 0.69, "starts_tried": 19}, {"distance_Å": 0.4, "screening": 0.078, "electrons": "35 σ, 36 π, 12 δ, 4 φ", "spin": 1, "S²": 0.75, "highest_filled_level_eV": -3.45, "dipole_D": -0.11, "spin_in_other_methods": {"Hartree–Fock": 3}, "next_configuration_eV": 0.34, "starts_tried": 21}, {"distance_Å": 0.45, "screening": 0.0618, "electrons": "36 σ, 37 π, 12 δ, 2 φ", "spin": 1, "S²": 1.73, "highest_filled_level_eV": -3.93, "dipole_D": -0.51, "spin_in_other_methods": {"PBE0": 3, "ωB97M-V": 3, "Hartree–Fock": 3, "MP2": 3, "CCSD(T)": 3}, "next_configuration_eV": 0.26, "starts_tried": 29}, {"distance_Å": 0.5, "screening": 0.05, "electrons": "36 σ, 38 π, 12 δ, 1 φ", "spin": 3, "S²": 3.78, "highest_filled_level_eV": -4.74, "dipole_D": -0.59, "next_configuration_eV": 0.41, "starts_tried": 41}, {"distance_Å": 0.6, "screening": 0.0341, "electrons": "36 σ, 38 π, 13 δ", "spin": 5, "S²": 8.75, "highest_filled_level_eV": -4.05, "dipole_D": 0.19, "next_configuration_eV": 0.12, "starts_tried": 26}, {"distance_Å": 0.7, "screening": 0.0235, "electrons": "36 σ, 38 π, 13 δ", "spin": 5, "S²": 8.75, "highest_filled_level_eV": -4.15, "dipole_D": 0.13, "spin_in_other_methods": {"LDA": 3, "ωB97M-V": 3, "MP2": 3, "CCSD(T)": 3}, "next_configuration_eV": 0.1, "starts_tried": 31}, {"distance_Å": 0.8, "screening": 0.0156, "electrons": "36 σ, 38 π, 13 δ", "spin": 3, "S²": 3.8, "highest_filled_level_eV": -3.72, "dipole_D": -0.97, "spin_in_other_methods": {"Hartree–Fock": 5}, "next_configuration_eV": 0.62, "starts_tried": 24}, {"distance_Å": 0.9, "screening": 0.0102, "electrons": "36 σ, 38 π, 13 δ", "spin": 3, "S²": 3.79, "highest_filled_level_eV": -4.2, "dipole_D": -0.99, "spin_in_other_methods": {"Hartree–Fock": 5}, "next_configuration_eV": 0.4, "starts_tried": 24}, {"distance_Å": 1.0, "screening": 0.00665, "electrons": "36 σ, 37 π, 14 δ", "spin": 3, "S²": 3.77, "highest_filled_level_eV": -3.8, "dipole_D": -0.82, "next_configuration_eV": 0.03, "starts_tried": 22}, {"distance_Å": 1.1, "screening": 0.00431, "electrons": "37 σ, 36 π, 14 δ", "spin": 3, "S²": 3.76, "highest_filled_level_eV": -3.64, "dipole_D": -0.49, "spin_in_other_methods": {"Hartree–Fock": 5}, "next_configuration_eV": 0.14, "starts_tried": 20}, {"distance_Å": 1.2, "screening": 0.00274, "electrons": "37 σ, 36 π, 14 δ", "spin": 3, "S²": 3.76, "highest_filled_level_eV": -3.69, "dipole_D": -0.5, "spin_in_other_methods": {"Hartree–Fock": 5}, "next_configuration_eV": 0.32, "starts_tried": 43}, {"distance_Å": 1.3, "screening": 0.00167, "electrons": "37 σ, 36 π, 14 δ", "spin": 3, "S²": 3.76, "highest_filled_level_eV": -3.73, "dipole_D": -0.45, "next_configuration_eV": 0.11, "starts_tried": 43}, {"distance_Å": 1.4, "screening": 0.000954, "electrons": "36 σ, 36 π, 15 δ", "spin": 1, "S²": 1.32, "highest_filled_level_eV": -3.32, "dipole_D": -0.55, "spin_in_other_methods": {"MP2": 3}, "next_configuration_eV": 0.05, "starts_tried": 38}, {"distance_Å": 1.5, "screening": 0.000475, "electrons": "36 σ, 36 π, 15 δ", "spin": 1, "S²": 1.18, "highest_filled_level_eV": -3.36, "dipole_D": -0.49, "spin_in_other_methods": {"MP2": 3}, "next_configuration_eV": 0.18, "starts_tried": 39}, {"distance_Å": 1.6, "screening": 0.000168, "electrons": "36 σ, 36 π, 15 δ", "spin": 1, "S²": 1.05, "highest_filled_level_eV": -3.38, "dipole_D": -0.42, "next_configuration_eV": 0.27, "starts_tried": 39}, {"distance_Å": 1.8, "screening": -0.000123, "electrons": "36 σ, 36 π, 15 δ", "spin": 1, "S²": 1.01, "highest_filled_level_eV": -3.61, "dipole_D": -0.32, "next_configuration_eV": 0.24, "starts_tried": 41}, {"distance_Å": 2.0, "screening": -0.000195, "electrons": "36 σ, 37 π, 14 δ", "spin": 3, "S²": 4.01, "highest_filled_level_eV": -3.95, "dipole_D": -0.04, "spin_in_other_methods": {"LDA": 1, "ωB97M-V": 1, "MP2": 1, "CCSD(T)": 1}, "next_configuration_eV": 0.14, "starts_tried": 42}]}, "convergence_with_the_basis": [{"distance_Å": 0.5, "r²SCAN_eV": {"double_zeta": 2740.2, "triple_zeta": 2722.9, "quadruple_zeta": 2715.2}, "triple_over_quadruple_in_%": 0.3}, {"distance_Å": 0.9, "r²SCAN_eV": {"double_zeta": 310.3, "triple_zeta": 308.2, "quadruple_zeta": 306.1}, "triple_over_quadruple_in_%": 0.7}, {"distance_Å": 1.3, "r²SCAN_eV": {"double_zeta": 36.08, "triple_zeta": 35.07, "quadruple_zeta": 34.76}, "triple_over_quadruple_in_%": 0.9}, {"distance_Å": 1.6, "r²SCAN_eV": {"double_zeta": 3.246, "triple_zeta": 2.854, "quadruple_zeta": 2.808}, "triple_over_quadruple_in_%": 1.6}], "against_VASP": {"about": "How close VASP's PAW files can come. These are other runs than those above: r²SCAN without spin and with Fermi smearing of 0.3 eV, for the pair and its atoms, so that both codes treat spin and occupations alike. The values are free energies. VASP had its PBE-made files, a cubic box of 11 Å and the stated cutoff. Its error is against PySCF with all electrons, and includes those of its frozen cores, its overlapping spheres, its cutoff and its box, and that of PySCF's basis. The box's reached 3.5% in tests with Cs, at 3 eV. VASP's error is given as a percentage only where the all-electron repulsion is over 3 eV. A null is a run that didn't converge or finish, as VASP's may not where its spheres overlap far.", "values": [{"distance_Å": 1.0, "all_electrons_eV": 176.8, "VASP_eV": {"Tc and Ru at 400 eV": 10.12, "Tc_pv and Ru_pv at 400 eV": 176.8, "Tc_sv_GW and Ru_sv_GW at 900 eV": 203.8}, "error_in_%": {"Tc and Ru at 400 eV": -94.3, "Tc_pv and Ru_pv at 400 eV": 0.0, "Tc_sv_GW and Ru_sv_GW at 900 eV": 15.3}}, {"distance_Å": 1.1, "all_electrons_eV": 102.6, "VASP_eV": {"Tc and Ru at 400 eV": -2.147, "Tc_pv and Ru_pv at 400 eV": 101.4, "Tc_sv_GW and Ru_sv_GW at 900 eV": 114.8}, "error_in_%": {"Tc and Ru at 400 eV": -102.1, "Tc_pv and Ru_pv at 400 eV": -1.2, "Tc_sv_GW and Ru_sv_GW at 900 eV": 11.9}}, {"distance_Å": 1.2, "all_electrons_eV": 57.99, "VASP_eV": {"Tc and Ru at 400 eV": -7.188, "Tc_pv and Ru_pv at 400 eV": 56.38, "Tc_sv_GW and Ru_sv_GW at 900 eV": 63.16}, "error_in_%": {"Tc and Ru at 400 eV": -112.4, "Tc_pv and Ru_pv at 400 eV": -2.8, "Tc_sv_GW and Ru_sv_GW at 900 eV": 8.9}}, {"distance_Å": 1.3, "all_electrons_eV": 30.76, "VASP_eV": {"Tc and Ru at 400 eV": -8.45, "Tc_pv and Ru_pv at 400 eV": 30.3, "Tc_sv_GW and Ru_sv_GW at 900 eV": 33.08}, "error_in_%": {"Tc and Ru at 400 eV": -127.5, "Tc_pv and Ru_pv at 400 eV": -1.5, "Tc_sv_GW and Ru_sv_GW at 900 eV": 7.6}}, {"distance_Å": 1.4, "all_electrons_eV": 14.18, "VASP_eV": {"Tc and Ru at 400 eV": -8.222, "Tc_pv and Ru_pv at 400 eV": 14.95, "Tc_sv_GW and Ru_sv_GW at 900 eV": 15.19}, "error_in_%": {"Tc and Ru at 400 eV": -158.0, "Tc_pv and Ru_pv at 400 eV": 5.5, "Tc_sv_GW and Ru_sv_GW at 900 eV": 7.1}}, {"distance_Å": 1.5, "all_electrons_eV": 4.266, "VASP_eV": {"Tc and Ru at 400 eV": -7.809, "Tc_pv and Ru_pv at 400 eV": 5.51, "Tc_sv_GW and Ru_sv_GW at 900 eV": 4.649}, "error_in_%": {"Tc and Ru at 400 eV": -283.1, "Tc_pv and Ru_pv at 400 eV": 29.2, "Tc_sv_GW and Ru_sv_GW at 900 eV": 9.0}}, {"distance_Å": 1.6, "all_electrons_eV": -1.467, "VASP_eV": {"Tc and Ru at 400 eV": -7.686, "Tc_pv and Ru_pv at 400 eV": -0.331, "Tc_sv_GW and Ru_sv_GW at 900 eV": -1.329}}, {"distance_Å": 1.8, "all_electrons_eV": -6.152, "VASP_eV": {"Tc and Ru at 400 eV": -7.755, "Tc_pv and Ru_pv at 400 eV": -5.643, "Tc_sv_GW and Ru_sv_GW at 900 eV": -6.111}}, {"distance_Å": 2.0, "all_electrons_eV": -6.794, "VASP_eV": {"Tc and Ru at 400 eV": -7.241, "Tc_pv and Ru_pv at 400 eV": -6.683, "Tc_sv_GW and Ru_sv_GW at 900 eV": -6.773}}, {"distance_Å": 2.2, "all_electrons_eV": -6.079, "VASP_eV": {"Tc and Ru at 400 eV": -6.21, "Tc_pv and Ru_pv at 400 eV": -6.078, "Tc_sv_GW and Ru_sv_GW at 900 eV": -6.065}}, {"distance_Å": 2.4, "all_electrons_eV": -5.028, "VASP_eV": {"Tc and Ru at 400 eV": -5.076, "Tc_pv and Ru_pv at 400 eV": -5.039, "Tc_sv_GW and Ru_sv_GW at 900 eV": -5.015}}]}, "notes_on_the_results": {"doubts": ["r²SCAN's lowest free Tc atom has a hybrid of s and dz², where Hartree–Fock's and CCSD(T)'s is d⁵s². So their curves end in unlike atoms, and r²SCAN's last few eV are less sure, as are the formulas' errors against them.", "At 1.8, 2 Å a coupled-cluster amplitude is over 0.25, so one determinant describes the pair poorly, and MP2 and CCSD(T) are less sure there.", "At 1.4, 1.5, 1.6 Å MP2 is over 1.5 eV and over 10% from CCSD(T), so its second order isn't enough there."]}, "run_times": ["a free atom's levels in PySCF, in r²SCAN and then Hartree–Fock, to choose its frozen core, 2 runs (1 atoms): 6 to 31 s each on 16 vCPUs (AMD EPYC).", "all-electron runs of a free atom in PySCF: a search of its configurations in r²SCAN, and then LDA, PBE0, ωB97M-V, Hartree–Fock, MP2 and CCSD(T), 2 runs (1 atoms): 128 to 129 s each on 16 vCPUs (AMD EPYC).", "all-electron runs of the pair at each distance in PySCF: a search of its configurations in r²SCAN, and then LDA, PBE0, ωB97M-V, Hartree–Fock, MP2 and CCSD(T) (2 atoms): 13,194 s on 32 vCPUs (AMD EPYC).", "a search of the pair's configurations, in all-electron Hartree–Fock in PySCF (2 atoms): 4,972 s on 16 vCPUs (AMD EPYC).", "all-electron runs of a free atom in PySCF, from each high-spin filling of its s and d orbitals: r²SCAN, LDA, PBE0, ωB97M-V, Hartree–Fock, MP2 and CCSD(T), 2 runs (1 atoms): 512 to 650 s each on 16 vCPUs (AMD EPYC, Intel Xeon).", "all-electron runs of the pair in PySCF, in each method, from its free atoms' Hartree–Fock orbitals (2 atoms): 3,239 s on 16 vCPUs (AMD EPYC).", "all-electron r²SCAN single points without spin in PySCF, of the pair and its atoms (2 atoms): 301 s on 16 vCPUs (AMD EPYC)."]}